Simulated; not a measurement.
{"material": "P4₂/nmc HfO₂(001), distorted by relaxation, on Fm-3m ZrN(100)", "what": "A dielectric film's permittivity, and the inverse capacitance of its ideal interface, calculated in r²SCAN+rVV10", "check_against_measurements": "The interface capacitance from this method failed its check against measurements, so it is only an ideal, abrupt interface's and shouldn't be taken for a real device's. On six measured capacitors it did worse than guessing, being about 60 m²/F too low for two of amorphous Al₂O₃, for which sapphire stood in, and from 7 too low to 9 too high for the others. The permittivities were far better than guessing, but also missed the bars that were set beforehand: the static one through a few crystals with soft modes, and the electronic one narrowly.", "cell": {"method": "Both lattices are from r²SCAN+rVV10 in VASP, and the electrode is strained to fit the film. This is the pair's smallest fit, whose faces needn't be those that would grow. The learned potential PET-MAD, with D3's dispersion, relaxed 32 placings and chose the endings and how the two lie. r²SCAN+rVV10 in our DFT code then relaxed the stack to 0.01 eV/Å, within any symmetry that it nearly had, and with the electrode's last 3 Å held where that potential left it. The DFT runs have no spin. It wasn't searched for unstable modes, and nothing tests whether the two would react.", "film": {"bulk_lattice_lengths_A": [3.564, 3.564, 5.152], "atoms": 108, "thickness_between_outer_atoms_A": 22.8, "plane_at_the_interface_before_relaxing": "4 O"}, "electrode": {"bulk_lattice_lengths_A": [4.58, 4.58, 4.58], "atoms": 50, "thickness_between_outer_atoms_A": 9.6, "plane_at_the_interface_before_relaxing": "5 Zr and 5 N", "strain_in_the_plane": "−1.6% and −1.6%"}, "shortest_distance_across": "2.14 Å, from the electrode's Zr to the film's O"}, "warnings": ["Some of these results are doubtful; see the notes after them."], "definitions": "The permittivity is along the film's normal. For a film of thickness t, 1/C per area is t/(ε ε₀) plus this one interface's inverse capacitance, and a capacitor's other interface adds its own. t counts from where the film would begin if all its atoms had the density of its middle, and each Å by which that plane is moved into the film adds 11.29/ε m²/F. A negative value only means that the film acts thinner than t. The added oxide thickness is the same quantity in Å of SiO₂. The electrode's imperfect screening is included. A small part of that, the Fermi level's rise within its bands, was worked out from its levels outside the program. Here t counts from 1.26 Å above the electrode's highest atom. Our DFT code's own output counts t from the input's dielectric_boundary, midway between the two sides, and lacks that small part, so it prints another value.", "with_relaxed_ions": {"method": "r²SCAN+rVV10, on 4×4 k-points with 0.15 eV of Gaussian smearing. A charged sheet over the film draws in 3×10¹² electrons per cm², and the values come from a straight line through the potential's change in the film. The ions relax in its field, at 0 K, with the film free along its normal and in shear but clamped in its plane. Constant forces cancel those that the first relaxation left.", "program": "Our DFT code (PAW, 500 eV)", "known_error": "The permittivity was a median of 4% from measurements at room temperature, on 39 crystals, but four of the five measured above 30 came out 18 to 110% too high. The inverse capacitance failed its check, and in trials on about 40 stacks a thicker film, a tighter relaxation or an electrode's finer k-mesh moved it by up to 0.8 m²/F, but for one that then fell into another structure.", "warnings": ["Some of these results are doubtful; see the notes after them."], "errors_from_the_lines_bend_and_any_leak_alone": {"permittivity": 0.2, "inverse_capacitance_m2_per_F": 0.08}, "static_permittivity": 18.6, "inverse_interface_capacitance_m2_per_F": 0.2, "added_oxide_thickness_A": 0.1, "notes_on_the_results": {"warnings": ["The gate stack's results may be inaccurate because the permittivity varies by 1.0% near the middle of the film. Use a thicker film of one material."]}}, "with_frozen_ions": {"method": "r²SCAN+rVV10, on 4×4 k-points with 0.15 eV of Gaussian smearing. A charged sheet over the film draws in 3×10¹² electrons per cm², and the values come from a straight line through the potential's change in the film. The ions are frozen.", "program": "Our DFT code (PAW, 500 eV)", "known_error": "The permittivity was 5% too high on average, against 36 measured crystals. This inverse capacitance wasn't compared with measurements. A k-mesh twice as fine moved it by up to 0.3 m²/F on ten electrodes. VASP repeated it within 0.5 on five of the six stacks that had a value in both codes.", "errors_from_the_lines_bend_and_any_leak_alone": {"permittivity": 0.02, "inverse_capacitance_m2_per_F": 0.2}, "electronic_permittivity": 4.62, "inverse_interface_capacitance_m2_per_F": 0.2, "added_oxide_thickness_A": 0.1}, "bulk_crystal": {"method": "The dielectric response of the film's bulk crystal in r²SCAN+rVV10, along the film's normal, at 0 K and in a fixed cell", "program": "our DFT code", "known_error": "Against measurements, the electronic value was 5% too high on average (41 crystals). The static one was a median of 5% off (43), but up to 60% too high where a mode is soft, and over three times too high in rutile.", "warnings": ["Some of these results are doubtful; see the notes after them."], "pressure_at_this_lattice_GPa": 1.3, "static_permittivity": 16.9, "electronic_permittivity": 4.48, "notes_on_the_results": {"warnings": ["The static dielectric tensor may be off by 0.2% because a polar mode is soft. Rerun with .accuracy('high') and without any SCF tolerance, then compare the two tensors."]}}, "structure": {"about": "As relaxed above. The first 108 atoms are the film's.", "cell_in_the_plane_A": [[7.128, 0.0], [0.0, 7.128]], "symbols": "O Hf O O Hf O O Hf O O Hf O O Hf O O Hf O O Hf O O Hf O O Hf O O Hf O O Hf O O Hf O O Hf O O Hf O O Hf O O Hf O O Hf O O Hf O O Hf O O Hf O O Hf O O Hf O O Hf O O Hf O O Hf O O Hf O O Hf O O Hf O O Hf O O Hf O O Hf O O Hf O O Hf O O Hf O O Hf O O Hf O Zr N Zr N Zr N Zr N Zr N Zr N Zr N Zr N Zr N Zr N Zr N Zr N Zr N Zr N Zr N Zr N Zr N Zr N Zr N Zr N Zr N Zr N Zr N Zr N Zr N", "positions_A": "1.68 0.06 39.97; 1.79 1.83 39.06; 7.06 2.16 38.36; 1.68 0.46 37.25; 7.09 -0.04 36.34; 6.58 1.90 35.74; 1.20 0.13 34.58; 1.84 1.84 33.70; -0.13 2.39 33.14; 1.65 0.62 31.94; -0.06 -0.06 31.08; -0.63 1.92 30.54; 1.15 0.14 29.32; 1.84 1.84 28.46; -0.14 2.42 27.93; 1.64 0.64 26.70; -0.06 -0.06 25.84; -0.65 1.93 25.32; 1.15 0.16 24.06; 1.86 1.85 23.19; 7.01 2.41 22.69; 1.67 0.61 21.35; 6.99 7.05 20.77; 6.61 1.88 20.15; 1.71 6.82 17.66; 2.21 1.79 17.76; 0.18 2.38 17.48; 1.84 3.54 40.16; 1.78 5.29 39.23; 7.23 5.39 38.13; 1.88 3.64 37.57; 7.19 3.60 36.65; 7.03 5.23 35.36; 1.66 3.44 35.02; 1.74 5.28 34.02; 0.13 5.47 32.68; 1.92 3.70 32.43; 0.06 3.62 31.40; -0.13 5.21 30.04; 1.64 3.42 29.83; 1.73 5.28 28.79; 0.14 5.48 27.42; 1.92 3.71 27.22; 0.06 3.63 26.18; -0.13 5.22 24.83; 1.65 3.42 24.59; 1.73 5.29 23.57; 0.09 5.48 22.28; 1.94 3.77 21.97; 0.10 3.69 20.93; 0.25 5.41 19.74; 1.55 3.34 19.39; 0.96 4.88 17.88; 6.16 5.42 17.36; 5.41 -0.02 40.16; 5.35 1.72 39.23; 3.66 1.83 38.13; 5.45 0.07 37.57; 3.62 0.03 36.65; 3.46 1.66 35.36; 5.23 -0.13 35.02; 5.30 1.72 34.02; 3.69 1.91 32.68; 5.48 0.13 32.43; 3.63 0.05 31.40; 3.43 1.64 30.04; 5.21 -0.14 29.83; 5.29 1.72 28.79; 3.70 1.92 27.41; 5.49 0.14 27.23; 3.63 0.06 26.18; 3.43 1.64 24.79; 5.20 -0.14 24.62; 5.29 1.74 23.57; 3.70 1.94 22.17; 5.46 0.15 22.07; 3.67 0.11 20.92; 3.50 1.75 19.55; 5.28 7.01 19.44; 5.53 1.92 18.46; 4.21 0.82 17.37; 5.25 3.62 39.97; 5.36 5.39 39.06; 3.50 5.73 38.36; 5.24 4.03 37.25; 3.52 3.53 36.34; 3.01 5.46 35.74; 4.77 3.69 34.58; 5.40 5.40 33.70; 3.43 5.95 33.14; 5.21 4.18 31.94; 3.51 3.50 31.08; 2.93 5.48 30.54; 4.71 3.70 29.32; 5.41 5.40 28.46; 3.42 5.99 27.92; 5.20 4.20 26.71; 3.50 3.49 25.85; 2.94 5.49 25.30; 4.70 3.70 24.11; 5.36 5.38 23.25; 3.40 5.99 22.63; 5.20 4.22 21.48; 3.48 3.60 20.50; 3.18 5.57 19.78; 4.94 3.76 18.90; 4.29 5.71 17.95; 2.86 4.03 17.42; 1.64 6.74 6.22; 0.93 4.60 6.00; 0.93 4.60 8.42; 5.92 5.31 8.39; 1.64 6.73 10.69; 0.93 4.60 10.74; 0.94 4.60 13.07; 1.63 6.74 12.97; 1.64 6.76 15.30; 0.93 4.63 15.50; 3.07 3.89 6.22; 2.35 1.75 6.00; 2.35 1.75 8.42; 0.21 2.46 8.39; 3.06 3.89 10.69; 2.35 1.75 10.75; 2.35 1.75 13.10; 3.07 3.88 12.97; 3.09 3.90 15.28; 2.31 1.77 15.59; 5.92 5.31 6.22; 5.21 3.17 6.00; 5.20 3.17 8.42; 3.07 3.89 8.39; 5.92 5.31 10.68; 5.20 3.17 10.72; 5.19 3.17 13.02; 5.93 5.31 12.94; 5.95 5.31 15.23; 5.19 3.15 15.36; 0.21 2.46 6.22; 6.63 0.32 6.00; 6.63 0.32 8.42; 4.49 1.03 8.39; 0.22 2.46 10.68; 6.63 0.32 10.71; 6.63 0.32 13.00; 0.20 2.45 12.96; 0.15 2.46 15.27; 6.63 0.34 15.25; 4.49 1.04 6.22; 3.78 6.03 6.00; 3.78 6.02 8.42; 1.64 6.74 8.39; 4.48 1.03 10.69; 3.78 6.02 10.74; 3.78 6.02 13.07; 4.51 1.03 12.94; 4.50 1.01 15.24; 3.82 5.98 15.54"}, "notes_on_the_results": {"warnings": ["In the film's middle, bonds have changed by 0.33 Å rms and the spacing by +1.6%. So it is no longer quite the named crystal.", "At the interface, 1 O of the film's atoms lost at least half of their bonds within it."]}, "run_times": ["structure search with the learned potential PET-MAD and D3 (158 atoms): 364 s on 16 vCPUs (AMD EPYC).", "r²SCAN+rVV10 relaxation of the stack in our DFT code (158 atoms): 1,772 s on 32 vCPUs (AMD EPYC).", "r²SCAN+rVV10 gating of the stack with frozen ions in our DFT code (158 atoms): 960 s on 32 vCPUs (AMD EPYC).", "r²SCAN+rVV10 gating of the stack with relaxed ions in our DFT code (158 atoms): 2,994 s on 60 vCPUs (Intel Xeon).", "r²SCAN+rVV10 dielectric response of the bulk crystal in our DFT code (6 atoms): 34 s on 16 vCPUs (AMD EPYC)."]}